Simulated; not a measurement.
{"formula": "FeGa2Se4", "space_group": "I-4", "property": "surface energy and band edges", "of": {"face": "(0 0 1)", "terminations": ["2 Se, with FeGa at 1.40 Å beneath it as cut", "Ga, with 2 Se at 1.28 Å beneath it as cut"]}, "method": {"name": "r²SCAN on a slab", "program": "dft"}, "notes": ["The cut breaks 6.3 Ga–Se (2.42 Å) bonds per nm², for the two new faces together.", "The slab's two sides differ, so its energy and stress are their means, and any pair of numbers is in the order of the terminations.", "The slab is bare and stoichiometric. A learned potential (PET-OMat) chose its cut.", "The remaining notes are on the crystal's structure and ground state.", "r²SCAN can choose the wrong magnetic order, or give one to a crystal that really has none."], "caution": "Some of these results are doubtful; see the notes after them.", "structure": {"cell": {"a": 5.649, "c": 10.729}, "sites": [["Fe", "2a", 0, 0, 0], ["Ga", "2b", 0, 0, 0.5], ["Ga", "2c", 0, 0.5, 0.25], ["Se", "8g", 0.2454, 0.2602, 0.8691]], "relaxed_in": "r²SCAN", "starting_structure": "a calculated one from the Alexandria database", "slab": {"atoms": 42, "thickness_A": 16.1, "surface_cell": {"a": 5.65, "b": 11.3, "gamma": 90.0}}}, "values": {"mean_surface_energy_J_per_m2": null, "ionisation_energy_eV": null, "electron_affinity_eV": null}, "ground_state": {"method": "r²SCAN", "program": "dft", "energy_above_hull_meV_per_atom": 11, "magnetic_order": "antiferromagnetic"}, "notes_on_the_results": {"notes": ["As cut, the slab has an electric field inside, from a polar cut or from charge that passes between its sides, and it wasn't relaxed. Another termination of this face needn't have one. Such a field tilts a slab's levels, and makes its energy depend on its thickness. So its figures are unreliable, and none is given as a value.", "The remaining notes are on the crystal's structure and ground state.", "Another structure of this formula, one from the Materials Project in space group P-42m, lies 7 meV per atom below the crystal.", "Without a U, the gap in r²SCAN of a compound with moments on an open d shell can be several times too narrow."], "on_the_method": {"known_error": "None applies, since it gives no value."}}, "run_times": {"this_property": ["The learned potential PET-OMat, first guess at the structure, which DFT may not use (14 atoms): 14 s on 4 vCPUs (AMD EPYC).", "The learned potential PET-OMat, screening and relaxations of candidate slabs, 5 runs (at most 96 atoms): from 46 s (1 face) to 6.9 min (13 faces) on 16 vCPUs, summing to 11 min.", "r²SCAN single point, 34 runs (spin-polarised): from 27 s (14 atoms, 105 k-points) to 69 min (42 atoms, 90 k-points, cell with vacuum) on 16 vCPUs, summing to 5.7 h.", "r²SCAN relaxation in a fixed cell, 8 runs (spin-polarised, cell with vacuum): from 2.2 min (56 atoms, 4 k-points, 5 steps) to 13 min (84 atoms, 4 k-points, 11 steps) on 16 vCPUs (Intel Xeon), summing to 50 min.", "r²SCAN single point with band energies, 3 runs (spin-polarised): from 73 s (14 atoms, 60 k-points, bands at 1 k-point) to 51 min (84 atoms, 9 k-points, bands at 14 k-points, cell with vacuum) on 16 vCPUs (Intel Xeon), summing to 64 min.", "r²SCAN single point with band energies (14 atoms, 24 k-points, bands at 1 k-point, spin-polarised): 56 s on 4 vCPUs (Intel Xeon).", "HSE06 single point with band energies (14 atoms, 24 k-points, bands at 4 k-points, spin-polarised): 2.1 min on 16 vCPUs (Intel Xeon).", "HSE06 single point, 3 runs (spin-polarised, cell with vacuum): from 8.0 min (28 atoms, 8 k-points) to 26 min (56 atoms, 4 k-points) on 16 vCPUs (Intel Xeon), summing to 49 min.", "Together these used 138 vCPU-hours.", "These runs were for 8 cuts of its faces together."]}}